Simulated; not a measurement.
{"formula": "Ra2EuBiO6", "space_group": "C2/m", "property": "band gap", "method": {"name": "HSE06, without phonons or spin–orbit coupling", "program": "dft", "known_error": "We have no test on trivalent europium, whose empty 4f level may set the gap, and in our tests on three chalcogenides of divalent europium, whose gaps start from 4f levels, HSE06 was 1 to 1.5 eV narrower than the measured gap."}, "notes": ["Whether the gap is direct is judged in the zone of the magnetic cell, which is twice as large as the crystal's primitive cell and folds its bands.", "Spin–orbit coupling, which is left out, splits a partly filled f shell, and may change this gap markedly.", "The remaining notes are on the crystal's structure and ground state.", "Nearly all the compounds of Ra from which the hull is built are copies of like elements' compounds, so a missing competing phase is likelier than usual.", "r²SCAN puts Eu's filled 4f levels too high, which narrows the gap of a compound of divalent Eu or closes it, and its volume can be 5% too small. It also binds trivalent Eu too weakly, by about 0.6 eV for each Eu atom beyond its usual error, in our test against measurement.", "r²SCAN can choose the wrong magnetic order, or give one to a crystal that really has none."], "caution": "The crystal's structure or ground state is in some doubt; see the notes after the results.", "structure": {"cell": {"a": 10.716, "b": 6.193, "c": 6.2, "beta": 125.22}, "sites": [["Ra", "4i", 0.2499, 0, 0.7495], ["Eu", "2a", 0, 0, 0], ["Bi", "2d", 0, 0.5, 0.5], ["O", "4i", 0.2596, 0, 0.2388], ["O", "8j", 0.0105, 0.2593, 0.2704]], "relaxed_in": "r²SCAN", "starting_structure": "a guess, made by putting other elements into another crystal's structure, with its cell estimated from like compounds, by learned potentials and a fit to DFT's volumes"}, "values": {"band_gap_eV": 3.3, "gap_type": "indirect", "least_direct_gap_eV": 3.47, "band_gap_with_spin_orbit_eV": null}, "ground_state": {"method": "r²SCAN", "program": "dft", "energy_above_hull_meV_per_atom": 0, "band_gap_eV": 0.42, "band_gap_with_spin_orbit_eV": 0.4, "magnetic_order": "antiferromagnetic", "kind_of_order_is_decided_in_this_method": false}, "notes_on_the_results": {"notes": ["HSE06 with spin–orbit coupling isn't set up here for magnets. The change that the coupling makes in r²SCAN would leave a gap of 3.29 eV, but what it does to this partly filled shell there needn't hold in HSE06.", "The remaining notes are on the crystal's structure and ground state.", "The crystal's relaxation began in space group R-3 with 10 atoms in the primitive cell, and didn't keep that symmetry.", "One compound that might be among its lowest competing phases, Ra₃Eu₄O₉ (structure by analogy, space group R3, with 16 atoms in its primitive cell), went uncalculated, so the energy above the hull may be too low.", "Its Eu has a moment of about 6 μB, which marks it as trivalent, or nearly so. The real trivalent ion has no moment in its ground state, since its orbital moment, which is left out here, cancels its spin. r²SCAN also puts its one empty majority-spin 4f level at or just above the Fermi level, which closes any real gap or makes it far too narrow.", "The magnetic order is undecided, since the lowest states are too close to rank with confidence.", "The gap depends on the order: in r²SCAN and on the same k-points, another state, with a net moment of 6.0 μB per formula unit, has a gap that is 0.14 eV narrower.", "The starting and relaxed structures are both distorted forms of one more symmetric crystal, but about different axes of it. The given structure, and any values by direction, are those of one domain of that distortion. A mixture of domains, or warmth, could average the distortion out. The calculated state has this space group only to within 0.03 Å."]}, "run_times": {"this_property": ["HSE06 single point with band energies (20 atoms, 18 k-points, bands at 8 k-points, spin-polarised): 3.6 min on 32 vCPUs (Intel Xeon)."]}}